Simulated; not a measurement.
{"film": "amorphous In–Ga–Zn oxide (In:Ga:Zn = 4:2:3)", "defect": "one F in place of an O", "series": "F atoms in place of O in amorphous In–Ga–Zn oxide (In:Ga:Zn = 4:2:3), from site to site", "method": "Plane-wave PAW DFT in our DFT code, at the one k-point (¼, ¼, ¼) and at the film's own fixed lattice. r²SCAN found the structures, with the middle of a smooth cutoff at 330 eV in the searches and then at 540 eV. HSE06, DD-PBE0 and HISS are single points at those structures, at 510 eV. DD-PBE0 has 1/ε∞ = 0.267 of exact exchange, by the film's calculated ε∞, and HISS is a double range-separated hybrid. An even number of electrons was relaxed without spin, and then tested for a lower magnetic state in r²SCAN, but not in the hybrids. \"HSE06, relaxed\" is no single point, but has each structure converged again in HSE06. At each charge DFT relaxed starting structures about the site. Where a first round of those gave a form of the wanted sort, with an even number of electrons, a learned potential proposed more. The lowest form of that sort was taken, which needn't be the lowest in the cell. Where hops were searched, it then settled, step by step, into any lower minimum that it reaches with its charge kept, either over less than 0.2 eV or, if that minimum is no hop away, by a way no higher than its lowest hop. The film wasn't annealed about it. At +1 it's the ion F⁻ at the chosen O's site, or within 2.5 Å of it. At −1, r²SCAN searched for a form that traps two further electrons on metals, of which one lies within 4.2 Å of that site or of the ion. Where there is none, or the level (+1/−1) lies over the conduction edge, it's a shallow donor as far as this search shows, and any such trap is at most metastable. Its starts had the ion at or beside its site, so that form and level are for an ion that has had no time to diffuse away. Parting into a neutral vacancy and a distant ion is often lower, and is estimated apart, where both were calculated. That adds the vacancy's formation energy to that of the added ion that is its cell's lowest in r²SCAN, with no interaction or barrier. Charge 0 wasn't searched, since all three traps of one electron that we tested gave it to the band in a larger cell. A formation energy has the Fermi level at the same method's conduction edge, counts F from ½F₂ and O from ½O₂ at rest, and has Kumagai and Oba's correction for a charge's images. A level (q/q′) is the Fermi level at which those charges' lowest forms tie. Unless they say otherwise, levels are counted from the same method's conduction edge in the perfect cell, with its atoms at rest, so a positive one is in the band. The valence edge is that cell's highest filled level, and a level under it means that the holes would rather be in the band. Two charges' forms may lie at different places, and what is calculated from both then includes the energy of that move. The edges are from a 2×2×2 mesh through Γ. Electrons that spread over more than a quarter of the atoms are the band's, and give no value. Atoms' charges and spins, lengths and harmonic wavenumbers are r²SCAN's, the last with all but the defect's own atoms held. A free energy adds the ideal gases, those atoms' modes and an O₂'s spin states, less the chosen O's three modes for each O of the film that those atoms include or replace, and no other change in the film's vibrations or edges. To see whether the glass itself had relaxed, each of r²SCAN's forms was undone and relaxed, which can miss a gain. A form one hop away wasn't, and may include one. It's the end of a hop that was recorded, and others may end lower. In, Ga and Zn count as bonded to O, F or N within 2.65, 2.35 and 2.5 Å, and to Cl within 0.35 more. Two anions are bonded within 2.1 Å, or 2.3 with Cl. A metal's count of O leaves out an added O₂. Its bond to O is broken or made if it passes that length by 0.15 Å on both sides. Coordinates are in Å from the middle of the defect's anions, or from the O that has most of a lone hole, as are a form's distances to the chosen site and to other forms. The film's change leaves out any atom that is added or taken out, with its bonds.", "film's_making": "The film is modelled by 6 cubic, periodic and stoichiometric cells of 168 atoms, with no surface and no hydrogen of their own. A learned potential cooled each from a melt, at 10 K/ps from 1,900 to 700 K, at no pressure. 2 more of this film's cells were dropped for beginning to crystallise. r²SCAN relaxed the cells to zero pressure, though a cube keeps a shear stress of about 1 GPa, and aged them: it put a vacancy (neutral, and +2) or a proton at each O, or a hydride beside each metal atom, relaxed, undid that and relaxed again, and kept any form that was over 0.04 eV lower with no O–O or metal–metal bond. A wider search can still find lower ones. A sputtered or ALD film isn't made so, and its structure may differ.", "known_errors": "At 30 sites of ten such defects in three compositions, r²SCAN's search was repeated with up to twice the starts and other random shakes. Of their 55 forms, 51 kept their energy within 0.05 eV. The other four differed by 0.3 to 0.5 eV (20 to 35% of r²SCAN's mean gap), two each way, so a search can miss a lower form. The two that fell were among the five traps beside F or Cl, so the level (+1/−1) may well be too high, there by 0.15 eV. In cells four times as large, relaxed again in r²SCAN at the lower cutoff and with no new search, 55 formation energies moved by 0.13 eV, and 39 levels by 0.12 (root mean squares; both about 9% of that gap). Those of charged added O, of two holes and of two trapped electrons moved by up to 0.5. At the same structures, 16 r²SCAN levels differed in VASP by 0.04 eV, and 47 formation energies by 0.08 (root mean squares; 3 and 6% of that gap). From each method's conduction edge, 27 two-electron levels of added O, and of N, F or Cl in an O's place, lay on average 0.60 eV higher in r²SCAN than in the RPA with G₀W₀'s edge, and 0.42 higher in HSE06 (20 and 14% of G₀W₀'s gap). DD-PBE0's and HISS's differed from the RPA's by 2 and 4% of it (root mean squares).", "lab_check": "No energy or level of this defect in an amorphous film was compared with a measurement, so those and their trends with composition are unchecked. In crystals, the enthalpies of making ZnF₂ and GaF₃ from their metals' oxides and F₂, with O₂ given off, were compared with measured ones, at 298 K and with r²SCAN's harmonic modes. HSE06's were 2.5% off (0.05 eV for each F; a root mean square), within our bar of 0.2 eV, r²SCAN's and DD-PBE0's 3%, and HISS's 6%. In crystalline In₂O₃ and ZnO, r²SCAN's search found no form that traps further electrons. That agrees with measured films of In₂O₃ and (Mg,Zn)O, in which F is a shallow donor, though most of their F gives no carrier. HSE06's gap of amorphous InGaZnO₄ is 21% under measured ones, and DD-PBE0's and HISS's are 8 to 9% over.", "cell": {"atoms": "In32 Ga16 Zn24 O96", "side_Å": 13.03, "film's_density_g/cm³": 6.04}, "site": "cell 6, site 152 (InGaZn2), an O that was chosen at random, apart from its cell's others", "that_O_in_the_perfect_film": {"its_metals_(and_how_many_O_each_has)": "Ga at 1.82 Å (4 O), Zn at 1.97 Å (4 O), Zn at 2.02 Å (5 O), In at 2.26 Å (6 O)", "Bader_charge_e": -1.3, "electron's_potential_energy_over_the_mean_at_O_eV": -0.14, "atoms_within_3.5_Å_of_it_xyz": "O 0.00 0.00 0.00; Ga 0.23 -1.33 -1.23; Zn -1.48 1.23 -0.46; Zn -0.13 -1.27 1.56; In 1.37 1.49 1.02; O -0.63 2.47 0.79; O 0.29 0.55 2.67; O -0.62 -2.71 -0.26; O 1.86 -1.55 1.66; O 1.97 -1.59 -1.58; O 2.34 1.74 -0.76; O -0.97 -1.27 -2.62; O -2.98 0.38 -1.17; Zn 2.99 -1.75 0.11"}, "cell's_gap_eV": {"r²SCAN": 1.01, "HSE06": 2.14, "DD-PBE0": 3.0, "HISS": 3.04, "HSE06, relaxed": 2.21}, "calculated_static_permittivity_in_the_correction": 13.1, "charges": [{"charge": "+1", "starting_structures": "26", "it_is": "a fluoride ion", "its_anions": [{"atom": "F", "its_metals_(and_how_many_O_each_has)": "Ga at 1.85 Å (3 O), Zn at 2.12 Å (3 O), In at 2.46 Å (5 O)", "Bader_charge_e": -0.79}], "from_the_chosen_site_Å": 0.15, "film's_change": {"furthest_move": "Zn by 1.11 Å", "move_over_0.5_Å": "1 Zn", "bonds_broken": "1 Zn–O", "bonds_made": "1 Zn–O"}, "atoms_within_3.5_Å_xyz": "F 0.00 0.00 0.00; Ga 0.23 -1.44 -1.14; Zn -1.55 1.38 -0.43; In 1.42 1.59 1.22; O -0.60 2.47 0.79; O -0.58 -2.79 -0.12; O 0.39 0.71 2.79; O 2.32 1.66 -0.60; O 1.97 -1.62 -1.42; Zn 0.14 -2.37 1.69; O -1.01 -1.31 -2.44; O 1.90 -1.61 1.81; O -2.94 0.30 -1.01; O -1.33 1.89 -2.53", "its_own_atoms'_wavenumbers_cm⁻¹": [490, 250, 168], "formation_energy_eV": {"r²SCAN": -1.0, "HSE06": -0.82, "DD-PBE0": -0.47, "HISS": -0.57, "HSE06, relaxed": -0.77}, "of_which_the_images'_correction_in_r²SCAN_eV": 0.12, "to_add_for_a_free_energy_eV": {"against": "1 bar of F₂ and 0.2 bar of O₂", "100 °C": -0.07, "400 °C": -0.14}}, {"charge": "−1", "starting_structures": "36, of which 25 shared their charge with a band, or had no bond to hold it", "it_is": "a fluoride ion, with two electrons trapped near it", "its_anions": [{"atom": "F", "its_metals_(and_how_many_O_each_has)": "Ga at 1.86 Å (3 O), Zn at 2.11 Å (3 O), In at 2.63 Å (5 O)", "Bader_charge_e": -0.8}], "trapped_electrons": {"of_the_highest_filled_level": "In with 4 O has 16% (and gains 0.54 e), In with 5 O has 14% (and gains 0.50 e)", "closest_of_those_metals": "In–In at 2.96 Å, against 3.44 in the perfect film"}, "from_the_chosen_site_Å": 0.33, "film's_change": {"furthest_move": "O by 1.63 Å", "move_over_0.5_Å": "1 O and 2 Zn", "bonds_broken": "3 In–O, 1 Ga–O and 3 Zn–O", "bonds_made": "2 In–O and 3 Zn–O"}, "atoms_within_3.5_Å_xyz": "F 0.00 0.00 0.00; Ga 0.45 -1.42 -1.12; Zn -1.50 1.47 -0.23; In 1.52 1.66 1.37; O -0.45 2.54 0.92; O -0.44 -2.76 -0.12; Zn 0.29 -2.42 1.71; O 2.41 1.69 -0.46; O 0.45 0.71 2.89; O 0.59 -0.88 -2.86; O 2.20 -1.86 -1.02; O -1.23 1.83 -2.38; O -3.10 0.71 -0.75; O 2.00 -1.57 2.08", "its_own_atoms'_wavenumbers_cm⁻¹": [465, 214, 174], "trapped_electrons'_Kohn–Sham_level_from_the_conduction_edge_eV": {"r²SCAN": -0.15, "HSE06": -0.71, "DD-PBE0": -1.47, "HISS": -1.17, "HSE06, relaxed": -0.89}, "formation_energy_eV": {"r²SCAN": 1.21, "HSE06": 1.0, "DD-PBE0": 0.65, "HISS": 0.8, "HSE06, relaxed": 0.95}, "of_which_the_images'_correction_in_r²SCAN_eV": 0.06, "to_add_for_a_free_energy_eV": {"against": "1 bar of F₂ and 0.2 bar of O₂", "100 °C": -0.08}}], "between_the_charges'_forms_in_r²SCAN_Å": {"+1 and −1": 0.2}, "levels_from_the_conduction_edge_eV": {"(+1/−1)": {"r²SCAN": 1.1, "HSE06": 0.91, "DD-PBE0": 0.56, "HISS": 0.68, "HSE06, relaxed": 0.86}}, "stablest_of_these_charges_at_the_conduction_edge,_before_any_hop": {"r²SCAN": "+1", "HSE06": "+1", "DD-PBE0": "+1", "HISS": "+1", "HSE06, relaxed": "+1"}, "those_methods_agree_on_it": true, "formation_energy_of_this_site's_bare_vacancy,_before_any_settling_elsewhere,_by_charge_eV": {"+2": {"r²SCAN": 2.91, "HSE06": 3.16, "DD-PBE0": 3.92, "HISS": 4.24, "HSE06, relaxed": 3.28}, "0": {"r²SCAN": 3.79, "HSE06": 3.64, "DD-PBE0": 3.69, "HISS": 4.12, "HSE06, relaxed": 3.62}}, "energy_of_filling_it_from_½F₂,_with_electrons_at_the_conduction_edge_eV": {"from charge 0 to +1": {"r²SCAN": -4.78, "HSE06": -4.46, "DD-PBE0": -4.16, "HISS": -4.69, "HSE06, relaxed": -4.39}, "from charge +2 to +1": {"r²SCAN": -3.9, "HSE06": -3.98, "DD-PBE0": -4.4, "HISS": -4.81, "HSE06, relaxed": -4.05}}, "if_it_parts_into_that_vacancy_and_a_distant_ion": {"added_ions_compared_in_this_cell": 2, "formation_energy_of_the_lowest_at_−1_eV": {"r²SCAN": -3.43, "HSE06": -3.38, "DD-PBE0": -3.79, "HISS": -4.04, "HSE06, relaxed": -3.42}, "its_sum_with_the_neutral_vacancy's_eV": {"r²SCAN": 0.36, "HSE06": 0.26, "DD-PBE0": -0.1, "HISS": 0.08, "HSE06, relaxed": 0.19}, "that_sum_over_the_searched_form_at_−1_eV": {"r²SCAN": -0.85, "HSE06": -0.75, "DD-PBE0": -0.75, "HISS": -0.71, "HSE06, relaxed": -0.75}, "level_(+1/−1)_with_that_sum,_from_the_conduction_edge_eV": {"r²SCAN": 0.68, "HSE06": 0.54, "DD-PBE0": 0.19, "HISS": 0.33, "HSE06, relaxed": 0.48}}, "notes": ["At charge −1, in r²SCAN, the highest filled level lies over the conduction edge or within 0.3 eV of it, so in a larger cell the band may take its electrons.", "In r²SCAN, HSE06, DD-PBE0, HISS and relaxed HSE06 it's a shallow donor here, unless the ion can leave its site behind, and this form at −1 is at most metastable."], "note_on_the_runs": "A run of rough relaxations has up to four, with the time of all and the steps of the longest.", "run_times": ["rough r²SCAN relaxations of a search, in our DFT code, 21 runs (168 atoms): 161 to 2,051 s each on 4 vCPUs (AMD EPYC, Intel Xeon).", "relaxations with a learned potential, and not DFT (168 atoms): 9 s on one shared H100.", "r²SCAN relaxation and single point, in our DFT code, 3 runs (168 atoms): 218 to 274 s each on 8 vCPUs (AMD EPYC, Intel Xeon).", "single points in HSE06, DD-PBE0, HISS, with the search for lower states, in our DFT code, 2 runs (168 atoms): 43 s each on one H100.", "HSE06 relaxation and single point, in our DFT code, 3 runs (168 atoms): 25 to 36 s each on one H100.", "r²SCAN force constants by finite differences, in our DFT code, 3 runs (168 atoms): 179 to 424 s each on 8 vCPUs (AMD EPYC).", "the molecule F₂ in each method, with its modes, in our DFT code (2 atoms): 270 s on 8 vCPUs (AMD EPYC).", "the molecule O₂ in each method, in our DFT code (2 atoms): 291 s on 8 vCPUs (AMD EPYC).", "rough r²SCAN relaxations of a search, in our DFT code (168 atoms): 51 s on 8 vCPUs (AMD EPYC).", "single points in HSE06, DD-PBE0, HISS, with the search for lower states, in our DFT code (168 atoms): 53 s on one H200.", "single points in r²SCAN, HSE06, DD-PBE0, HISS, with the search for lower states, in our DFT code (168 atoms): 136 s on one H200.", "single points in HSE06, with the search for lower states, in our DFT code (168 atoms): 36 s on one H200."]}